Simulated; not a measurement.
{"formula": "CsTlThTe3", "space_group": "P2_1/m", "property": "orbital make-up of the electronic states", "method": {"name": "r²SCAN+rVV10, with Löwdin's projections of the states", "program": "our DFT code", "known_error": "In our tests on 61 crystals, our DFT code and VASP agreed within 0.05 eV on a centre and 1 point on a share nine times in ten, but another choice of orbitals often changes a share by 10 to 60% of itself, and typically moves a centre by 0.1 eV, or by 0.3 for an early metal's d and 0.7 for a metal's p."}, "notes": ["Our DFT code projects the states on free atoms' orbitals, made orthogonal by Löwdin's method, and our own script averages over energy, so counts and shares are approximate.", "A shell's centre is the mean energy of the middle 80% of its filled states, over all its element's atoms, and its marks are the means around their 10% and 90% points. Its count includes its share of the bonds, so a formally empty shell has one too.", "The shares of the highest filled and the lowest empty state are means over any states that are degenerate with them. Those within 0.3 eV can differ, since a flatter band nearby can outweigh that state.", "In reality the 5f states of Th are much changed by spin–orbit coupling and by correlation, which are left out, so their figures are only a rough guide.", "The rest of the states lies in shells that aren't named, such as most elements' outer s, or in no orbital, as between the atoms. Most metals' empty p shells aren't projected on, so their neighbours' counts and shares take in part of that weight.", "The empty d shell of Cs isn't projected on, so the other atoms' shares take in part of that weight.", "The d shell of Th is wide enough to take in part of the neighbours' states, so its weight in the filled states can be too high.", "The f shell of Th is empty in the free atom, so its count is mixed in from other states, and its weight in the filled states depends much on the projection.", "r²SCAN puts the empty f levels of Th too low, so their share of the lowest empty states can be too high.", "The remaining notes are on the crystal's structure and ground state.", "Without spin–orbit coupling, a narrow gap in r²SCAN+rVV10 of a compound of Sb, Te, Hg or Tl can be too wide as well as too narrow."], "structure": {"cell": {"a": 10.139, "b": 4.569, "c": 10.787, "beta": 97.31}, "sites": [["Cs", "2e", 0.1745, 0.25, 0.2577], ["Tl", "2e", 0.1004, 0.25, 0.5941], ["Th", "2e", 0.651, 0.25, 0.1491], ["Te", "2e", 0.1435, 0.25, 0.8876], ["Te", "2e", 0.5648, 0.25, 0.8521], ["Te", "2e", 0.691, 0.25, 0.4316]], "relaxed_in": "r²SCAN+rVV10", "starting_structure": "a calculated one from the Alexandria database"}, "values": {"filled_shells": {"Cs 5p": {"electrons_per_atom": 6.0, "centre_eV": -8.91, "lower_mark_eV": -9.1, "upper_mark_eV": -8.8}, "Tl 6s": {"electrons_per_atom": 1.8, "centre_eV": -4.84, "lower_mark_eV": -7.0, "upper_mark_eV": -0.5}, "Tl 6p": {"electrons_per_atom": 1.4, "centre_eV": null, "lower_mark_eV": null, "upper_mark_eV": -0.7}, "Th 6d": {"electrons_per_atom": 2.4, "centre_eV": null, "lower_mark_eV": null, "upper_mark_eV": -1.0}, "Th 5f": {"electrons_per_atom": 0.6, "centre_eV": -1.31, "lower_mark_eV": -3.9, "upper_mark_eV": -0.6}, "Te 5s": {"electrons_per_atom": 1.7, "centre_eV": -10.34, "lower_mark_eV": -11.1, "upper_mark_eV": -8.5}, "Te 5p": {"electrons_per_atom": 4.5, "centre_eV": -1.83, "lower_mark_eV": -3.2, "upper_mark_eV": -0.7}}, "shares_within_0.3_eV_of_the_valence_band_top_percent": {"Te 5p": 56, "Tl 6s": 22, "Th 6d": 10, "Tl 6p": 7, "Th 5f": 3, "the rest": 2}, "shares_within_0.3_eV_of_the_conduction_band_bottom_percent": {"Th 6d": 67, "Te 5p": 10, "Th 5f": 9, "Te 5s": 1, "the rest": 13}, "shares_of_the_highest_filled_state_percent": {"Te 5p": 58, "Tl 6s": 24, "Th 6d": 7, "Tl 6p": 6, "Th 5f": 1, "Te 5s": 1, "the rest": 3}, "shares_of_the_lowest_empty_state_percent": {"Th 6d": 70, "Te 5p": 8, "Th 5f": 3, "Te 5s": 1, "the rest": 17}}, "ground_state": {"method": "r²SCAN+rVV10", "program": "our DFT code", "energy_above_hull_meV_per_atom": 30, "magnetic_order": "none"}, "notes_on_the_results": {"notes": ["Part of Tl 6p lies far down, among the s bands, which pull its lower mark down to −10.1 eV, and can pull its centre too, which comes out at −3.07 eV, so neither is given as a value.", "Part of Th 6d lies far down, among the s bands, which pull its lower mark down to −9.4 eV, and can pull its centre too, which comes out at −2.87 eV, so neither is given as a value.", "Energies are from the valence-band top, and states are counted down to −12 eV, or −17 for Cs 5p, Tl 6s, Tl 6p, Th 6d, Te 5s and Te 5p. A shell may have gaps between its marks, so its centre is a mean and needn't be a level. Weight in a distant band can pull a mark far out, and the centre too.", "The highest energy at which Cs 5p holds most of the states is −8.74 eV, and the next band begins 2.65 eV above that.", "These states are calculated without spin–orbit coupling, which would split Cs 5p, Te 5p, Th 5f, Th 6d and Tl 6p."]}, "run_times": {"this_property": ["Our DFT code, r²SCAN+rVV10 single point with density of states (12 atoms, 54 k-points, 432-point k-mesh for the density of states): 90 s on 16 vCPUs (Intel Xeon)."]}}